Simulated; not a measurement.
{"formula": "EuZn2Sn2", "space_group": "P2_1/m", "property": "electric field gradients and quadrupole couplings", "method": {"name": "r²SCAN", "program": "dft", "known_error": "In our tests on 74 crystals, none a known magnet or with a U, 83 quadrupole couplings lay typically 10% from the measured ones, but small ones can be far off, and in four salts with nearly degenerate d orbitals Fe's Mössbauer splittings were mostly 1.6 to 3 times too large."}, "notes": ["The gradients are for atoms at rest. Vzz is the tensor's principal value of largest size. A coupling is the size of eQVzz/h, for the isotope's tabulated quadrupole moment Q (Stone, IAEA, INDC(NDS)-0833, 2021). A site's number counts its element's sites in the structure's order.", "Spin–orbit coupling is left out, which can move the gradients at and beside Eu and Sn. In our tests it moved some heavy elements' by next to nothing, and Bi's in Bi₂Se₃ by over half.", "We haven't compared a gradient at Eu with measurement, so the known error doesn't cover it.", "The gradients are those of the magnetic state, whose order, uneven filling of the orbitals or slight distortion can give a site a gradient or an asymmetry that the structure's symmetry forbids. Where it makes a site's atoms differ, the largest is given. An NQR line leaves out the hyperfine field of that order, which would split it.", "The remaining notes are on the crystal's structure and ground state.", "r²SCAN puts Eu's filled 4f levels too high, which narrows the gap of a compound of divalent Eu or closes it, and its volume can be 5% too small.", "r²SCAN can choose the wrong magnetic order in a metal."], "caution": "Some of these results are doubtful; see the notes after them.", "values": {"sites": {"Eu": {"Vzz_1e21_V_per_m2": 2.94, "asymmetry": 0.35, "isotope": "151Eu", "quadrupole_coupling_size_MHz": 64.1, "highest_NQR_line_MHz": 18.8}, "Zn1": {"Vzz_1e21_V_per_m2": -2.5, "asymmetry": 0.26, "Vzz_axis": "along c (towards a neighbouring Sn)", "isotope": "67Zn", "quadrupole_coupling_size_MHz": 7.38, "highest_NQR_line_MHz": 2.19}, "Zn2": {"Vzz_1e21_V_per_m2": -1.92, "asymmetry": 0.24, "Vzz_axis": "at 53° to its shortest bond (to Sn)", "isotope": "67Zn", "quadrupole_coupling_size_MHz": 5.68, "highest_NQR_line_MHz": 1.68}, "Sn1": {"Vzz_1e21_V_per_m2": -1.75, "asymmetry": 0.96}, "Sn2": {"Vzz_1e21_V_per_m2": -16.7, "asymmetry": 0.21}}}, "structure": {"cell": {"a": 4.664, "b": 4.506, "c": 11.212, "beta": 90.95}, "sites": [["Eu", "2e", 0.2264, 0.25, 0.2474], ["Zn", "2e", 0.2501, 0.25, 0.6386], ["Zn", "2e", 0.7987, 0.25, 0.9978], ["Sn", "2e", 0.2976, 0.25, 0.8694], ["Sn", "2e", 0.7471, 0.25, 0.5032]], "relaxed_in": "r²SCAN", "starting_structure": "a calculated one from the Materials Project"}, "ground_state": {"method": "r²SCAN", "program": "dft", "energy_above_hull_meV_per_atom": 11, "magnetic_order": "antiferromagnetic", "kind_of_order_is_decided_in_this_method": false}, "notes_on_the_results": {"notes": ["At Zn1, a coarser mesh of k-points changes the gradient by 6%.", "At Eu, Sn1 and Sn2, a coarser mesh of k-points may change the gradient by up to a quarter, or by 0.04 × 10²¹ V/m² where it is small.", "Where the asymmetry is near 1, Vzz's sign and axis say little.", "The remaining notes are on the crystal's structure and ground state.", "The magnetic order is undecided, since the lowest states are too close to rank with confidence."]}, "run_times": {"this_property": ["r²SCAN single point with electric field gradients, 2 runs (20 atoms, spin-polarised): 73 s (216 k-points) and 2.1 min (392 k-points) on 16 vCPUs (AMD EPYC)."]}}